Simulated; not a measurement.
{"formula": "CsCdCl3", "space_group": "P6_3/mmc", "property": "relaxed structure and formation energy", "method": {"name": "r²SCAN+rVV10", "program": "dft"}, "notes": ["A learned potential took the relaxation's first steps, and DFT finished it. No distortion of lower symmetry was looked for, except any that an order of spins or orbitals brings, so the crystal may be unstable against one.", "The hull is built from a list of measured and predicted phases of these elements, in the same method. Most of those were relaxed by a learned potential and then loosely by DFT, which in a few left the potential's cell as it was.", "A label such as Cs1 counts that element's sites, in the structure's order.", "The formation energy is relative to bcc Cs, hcp Cd and Cl₂ molecules.", "The gap of a halide in r²SCAN+rVV10 is typically 25 to 35% too narrow, by our tests."], "caution": "Some of these results are doubtful; see the notes after them.", "structure": {"cell": {"a": 7.378, "c": 18.387}, "sites": [["Cs", "2b", 0, 0, 0.25], ["Cs", "4f", "1/3", "2/3", 0.0858], ["Cd", "2a", 0, 0, 0], ["Cd", "4f", "1/3", "2/3", 0.6613], ["Cl", "6h", 0.5039, 0.0078, 0.25], ["Cl", "12k", 0.1659, 0.3318, 0.582]], "relaxed_in": "r²SCAN+rVV10", "before_relaxation": {"source": "a measured one from the Crystallography Open Database", "space_group": "P6_3/mmc", "cell": {"a": 7.418, "c": 18.39}, "sites": [["Cs", "2b", 0, 0, 0.25], ["Cs", "4f", "1/3", "2/3", 0.091], ["Cd", "2a", 0, 0, 0], ["Cd", "4f", "1/3", "2/3", 0.662], ["Cl", "6h", 0.509, 0.018, 0.25], ["Cl", "12k", 0.166, 0.332, 0.5838]]}}, "values": {"formation_energy_eV_per_atom": -1.864, "energy_above_hull_meV_per_atom": 0, "cohesive_energy_eV_per_atom": 3.07, "band_gap_eV": 3.28, "gap_is_direct": true, "least_direct_gap_eV": 3.28, "density_g_per_cm3": 4.04, "volume_Å3_per_atom": 28.89, "magnetic_order": "none", "dimensions_of_bonding": 3, "is_polar": false, "nearest_neighbours_Å": {"Cd–Cl": 2.59, "Cs–Cl": 3.69}, "neighbours": {"Cs1": "12 Cl (6 at 3.69 and 6 at 3.75 Å) [CsCl₁₂ anticuboctahedron]", "Cs2": "12 Cl (6 at 3.69, 3 at 3.72 and 3 at 3.75 Å) [CsCl₁₂ cuboctahedron]", "Cd1": "6 Cl at 2.60 Å [CdCl₆ octahedron]", "Cd2": "6 Cl (3 at 2.59 and 3 at 2.64 Å) [CdCl₆ octahedron]", "Cl1": "2 Cd at 2.64 Å (76° apart) and 4 Cs (2 at 3.69 and 2 at 3.72 Å)", "Cl2": "2 Cd at 2.59 and 2.60 Å (179° apart) and 4 Cs (2 at 3.69 and 2 at 3.75 Å)"}, "shortest_distances_of_other_pairs_Å": {"Cd–Cd": 3.26}, "lowest_mixture_of_other_formulas": [{"formula": "Cs4Cd3Cl10", "space_group": "I4/mmm", "share_of_atoms": 0.85, "formation_energy_eV_per_atom": -1.925, "structure_is_from": "Alexandria"}, {"formula": "CdCl2", "space_group": "R-3m", "share_of_atoms": 0.15, "formation_energy_eV_per_atom": -1.429, "structure_is_from": "the Materials Project"}], "energy_above_that_mixture_meV_per_atom": -13}, "measured": ["Measured at an unlisted temperature: a = 7.418 Å and c = 18.390 Å (Siegel and Gebert, Acta Crystallographica 17, 790, 1964; COD 2310670). The relaxed volume is 1.1% smaller. In the measured cell, the relaxed fractional coordinates put every atom within 0.10 Å of its measured place.", "The measured enthalpy of formation is −1.81 eV per atom, from measured enthalpies of solution, taken here to be of the form with space group P6_3/mmc (Qiao et al., Journal of Chemical Thermodynamics, 2022).", "The measured optical gap is 5.13 eV, from a Tauc plot for direct transitions, at an unstated temperature, by diffuse reflectance, on nanoparticles, taken here to be of the form with space group P6_3/mmc (Holder et al., Inorganic Chemistry, 2020).", "The measured melting point is 826 K (quoted by Wang et al., Crystals, 2024).", "The measured refractive index is 1.75, for light polarised along c, on a powder (Swanson et al., NBS Monograph 25, Section 5, 1967).", "The measured refractive index is 1.737, for light polarised in the basal plane, on a powder (Swanson et al., NBS Monograph 25, Section 5, 1967).", "A measured enthalpy of formation is usually for about 298 K, and from the elements in their standard states. It includes zero-point motion and the heat that the compound and its elements take up from 0 K, which a calculated formation energy leaves out.", "Measured: density 3.96 g/cm³ (single crystal, measured density).", "Measured: formation enthalpy -873 kJ/mol (6-layer polytype, powder, 298.1 K, solution calorimetry).", "Measured: formation enthalpy -873 kJ/mol, or -1.81 eV/atom (6-layer polytype, powder, 298.1 K, solution calorimetry).", "Measured: formation enthalpy -1.81 eV/atom (6-layer polytype, powder, 298.1 K, solution calorimetry).", "Measured: optical gap 4.75 eV (optical absorption).", "Measured: volume 29.21 Å³/atom (diffraction)."], "notes_on_the_results": {"notes": ["Through its 6 Cl, Cd1 shares corners with 6 Cd (Cd–Cl–Cd 179°). Through its 6 Cl, Cd2 shares a face with 1 Cd, and corners with 3 Cd (Cd–Cl–Cd 179°). That count leaves out Cs.", "Another structure of this formula, one from the Materials Project in space group Pm-3m, is level with the crystal, and has nearly the same volume.", "The relaxed crystal is itself among the listed phases, one from the Materials Project, and the Materials Project or the COD lists a sample in its space group.", "No moments survive from a start with parallel spins.", "The band gap is direct, at Γ."], "on_the_method": {"known_error": "On compounds with a large volume per atom in our tests, it missed measured formation enthalpies by 0.06 eV per atom and volumes by 1.7% on average. Its competing phases and elements may have used any of our builds. Put on one zero, their energies agreed within 0.13 meV per atom in nine of ten, but about one magnetic run in fifty ended in another state."}}, "run_times": {"relaxation_and_ground_state": ["The learned potential PET-MAD, first guess at the structure, which DFT may not use (30 atoms): 19 s on 4 vCPUs (AMD EPYC).", "r²SCAN+rVV10 single point (30 atoms, 18 k-points, spin-polarised): 11 s on 16 vCPUs (AMD EPYC).", "r²SCAN+rVV10 single point (30 atoms, 50 k-points): 36 s on 4 vCPUs (Intel Xeon 6975P-C).", "r²SCAN+rVV10 relaxation (30 atoms, 18 k-points, 4 steps): 45 s on 4 vCPUs (Intel Xeon Platinum 8488C).", "r²SCAN+rVV10 single point with band energies (30 atoms, 18 k-points, bands at 26 k-points): 3 s on one H100 GPU.", "r²SCAN+rVV10 single point with band energies (30 atoms, 18 k-points, bands at 8 k-points): 62 s on 4 vCPUs (Intel Xeon Platinum 8259CL).", "Together these used 14 vCPU-minutes and 3 s of an H100."]}}